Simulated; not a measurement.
{"formula": "RaY2NiO5", "space_group": "Immm", "property": "relaxed structure and formation energy", "method": {"name": "r²SCAN+U (U = 2.4 eV on Ni)", "program": "our DFT code", "known_error": "On oxides and halides with a U in our tests, it missed measured formation enthalpies by 0.03 eV per atom and volumes by 1% on average."}, "notes": ["DFT took every step of the relaxation. No distortion of lower symmetry was looked for, except any that an order of spins or orbitals brings, so the crystal may be unstable against one.", "The values with spin–orbit coupling rest on a further run, with no atom moved and the spins started along c. All the others leave it out.", "The hull is built from a list of measured and predicted phases of these elements, in the same method. Most of those were relaxed by a learned potential and then loosely by DFT, which in a few left the potential's cell as it was.", "The energies of the metals with a U, and of O₂, F₂ and Cl₂, each have a shift that is fitted to measured formation enthalpies.", "A label such as O1 counts that element's sites, in the structure's order.", "The formation energy is relative to bcc Ra, hcp Y (ferromagnetic in r²SCAN, unlike the real metal; the moments lower that metal by about 40 meV per Y atom), Ni's fitted energy and O₂'s fitted energy.", "Our list of phases has no other structure of this formula, so none was compared.", "Nearly all the compounds of Ra from which the hull is built are copies of like elements' compounds, so a missing competing phase is likelier than usual.", "Radium has no stable isotope, so this crystal is radioactive.", "Its gap is called direct or indirect in the zone of the magnetic cell, which is twice as large as the crystal's primitive cell and folds its bands.", "In our tests on oxides of divalent Mn or Ni, the gap in r²SCAN with a U was mostly too narrow, by up to 1.8 eV.", "r²SCAN+U can choose the wrong magnetic order, or give one to a crystal that really has none."], "values": {"formation_energy_eV_per_atom": -3.086, "energy_above_hull_meV_per_atom": 0, "band_gap_eV": 3.05, "gap_is_direct": false, "least_direct_gap_eV": 3.26, "density_g_per_cm3": 7.16, "volume_Å3_per_atom": 13.98, "magnetic_order": "antiferromagnetic", "kind_of_order_is_decided_in_this_method": true, "net_moment_μB_per_formula_unit": 0.0, "formation_energy_with_spin_orbit_eV_per_atom": -3.085, "band_gap_with_spin_orbit_eV": 3.06, "dimensions_of_bonding": 3, "is_polar": false, "nearest_neighbours_Å": {"Ni–O": 1.9, "Y–O": 2.26, "Ra–O": 2.91}, "neighbours": {"Ra": "10 O (2 at 2.91 and 8 at 2.98 Å)", "Y": "7 O (2 at 2.26, 1 at 2.31 and 4 at 2.42 Å)", "Ni": "6 O (2 at 1.90 and 4 at 2.20 Å, the nearest two 180° apart) [NiO₆ octahedron, uneven bonds, angles 78 to 102°]", "O1": "2 Ni at 1.90 Å (180° apart), 2 Y at 2.31 Å and 2 Ra at 2.91 Å", "O2": "1 Ni at 2.20 Å, 3 Y (1 at 2.26 and 2 at 2.42 Å) and 2 Ra at 2.98 Å"}, "shortest_distances_of_other_pairs_Å": {"Y–Ni": 2.99, "Ra–Ni": 3.48, "Y–Y": 3.63, "Ra–Y": 3.72, "Ra–Ra": 3.8, "Ni–Ni": 3.8}, "lowest_mixture_of_other_formulas": [{"formula": "Ra3Y4O9", "space_group": "R32", "share_of_atoms": 0.593, "formation_energy_eV_per_atom": -3.484, "structure_is_by_analogy": true}, {"formula": "NiO", "space_group": "Fm-3m", "share_of_atoms": 0.222, "formation_energy_eV_per_atom": -1.234, "structure_is_from": "the Materials Project"}, {"formula": "Y2O3", "space_group": "Ia-3", "share_of_atoms": 0.185, "formation_energy_eV_per_atom": -3.96, "structure_is_from": "the Materials Project"}], "energy_above_that_mixture_meV_per_atom": -13}, "structure": {"cell": {"a": 3.798, "b": 5.823, "c": 11.377}, "sites": [["Ra", "2a", 0, 0, 0], ["Y", "4j", 0.5, 0, 0.2966], ["Ni", "2c", 0.5, 0.5, 0], ["O", "2d", 0.5, 0, 0.5], ["O", "8l", 0, 0.2372, 0.3491]], "relaxed_in": "r²SCAN+U (U = 2.4 eV on Ni)", "before_relaxation": {"source": "a guess, made by putting other elements into another crystal's structure, with its cell estimated from like compounds, by learned potentials and a fit to DFT's volumes", "space_group": "Immm", "cell": {"a": 3.794, "b": 5.814, "c": 11.444}, "sites": [["Ra", "2a", 0, 0, 0], ["Y", "4j", 0.5, 0, 0.2977], ["Ni", "2c", 0.5, 0.5, 0], ["O", "2d", 0.5, 0, 0.5], ["O", "8l", 0, 0.24, 0.3511]]}}, "repeats": [{"of": "relaxation and ground state", "report": ["VASP relaxed RaY₂NiO₅ again in r²SCAN+U, from our DFT code's structure but with its own starting spins, with VASP's own PAW files. Our DFT code's values are in brackets.", "It has space group Immm, with a = 3.799 Å (3.798 Å), b = 5.829 Å (5.823 Å), c = 11.362 Å (11.377 Å), and no atom shifted by more than 0.004 Å within the cell.", "Formation energy: −3.074 eV per atom (−3.086).", "Volume: 13.98 Å³ per atom (13.98).", "Gap: 3.03 eV (3.05).", "Net moment: 0.00 μB per formula unit (0.00).", "Largest site moment: 1.63 μB (1.61).", "VASP's U acts within its atomic spheres, on other orbitals than our DFT code's, so the codes differ more than they would without a U. VASP's fitted energies for Ni and O were matched to our DFT code's results, so the formation energies agree partly by construction.", "Magnetism: antiferromagnetic, with no net moment. Spins are opposed in all of the Ni–Ni pairs at 3.80 Å. The spins form alternating (110) layers, 3.2 Å apart. The pairs that O bridges at over 140° are Ni–O–Ni at 3.80 Å (180°), all opposed. The moments within atomic spheres, whose radii are about 0.4 of each atom's shortest bond and so grow with it, are Ni ±1.63, O2 ±0.05 μB.", "This is the lowest state found from six collinear starts. On the structure relaxed from parallel spins, rougher runs with fewer k-points give the states these energies in meV per Ni, by the share of Ni–Ni pairs that are opposed: this order (all at 3.80 Å, all at 5.83 Å and half at 6.66 Å), −51; all at 3.80 Å, none at 5.83 Å and half at 6.66 Å, −50; parallel, 0; none at 3.80 Å, all at 5.83 Å and half at 6.66 Å, +0.7. With the full k-points, and relaxed only where that promised a gain, this state lies 49 meV per Ni below parallel spins. Relaxing this order promised next to no gain, so its structure is the one to which the parallel start relaxed. The list leaves out further states, from +0.9 up."], "run_times": {"this_calculation": ["The learned potential PET-OMat, finite-difference Hessian to precondition DFT's relaxation (9 atoms): 9 s on 4 vCPUs (Intel Xeon)."]}}], "notes_on_the_results": {"notes": ["Through its 10 O, Ra shares faces with 2 Ra, 4 Y and 4 Ni, edges with 4 Y, and corners with 2 Ra and 8 Y. Through its 7 O, Y shares faces with 2 Ra and 2 Ni, edges with 2 Ra and 6 Y, and corners with 4 Ra, 1 Y and 2 Ni. Through its 6 O, Ni shares faces with 4 Ra and 4 Y, and corners with 4 Y and 2 Ni (Ni–O–Ni 180°).", "The relaxed crystal is itself among the listed phases, one built by analogy with a form of BaY₂NiO₅.", "Occupations of the d shells' natural orbitals, out of 1 for each spin, with U = 2.4 eV on Ni: Ni, majority 1.00 × 2, 0.99 × 2, 0.98 and minority 1.00, 0.99 × 2, 0.21, 0.13."]}, "run_times": {"relaxation_and_ground_state": ["Our DFT code, r²SCAN+U single point, 11 runs: from 9 s (9 atoms, 48 k-points, light settings) to 52 s (9 atoms, 320 k-points, spin-polarised) on 4 vCPUs (Intel Xeon), summing to 4.7 min.", "Our DFT code, r²SCAN+U single point (18 atoms, 200 k-points, spin-polarised): 25 s on 16 vCPUs (Intel Xeon).", "Our DFT code, r²SCAN+U relaxation (9 atoms, 64 k-points, spin-polarised, 7 steps): 2.0 min on 4 vCPUs (Intel Xeon).", "Our DFT code, r²SCAN+U single point with band energies, 3 runs (18 atoms, 200 k-points, spin-polarised): from 27 s (bands at 11 k-points) to 53 s (bands at 107 k-points) on 16 vCPUs (Intel Xeon), summing to 1.8 min.", "Our DFT code, r²SCAN+U single point with band energies (18 atoms, 30 k-points, bands at 12 k-points, spin-polarised): 46 s on 4 vCPUs (Intel Xeon).", "Our DFT code, r²SCAN+U+SOC single point with band energies (18 atoms, 30 k-points, bands at 12 k-points): 1.9 min on 16 vCPUs (Intel Xeon).", "Together these used 95 vCPU-minutes."]}}